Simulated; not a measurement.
{"formula": "LaRh3B", "space_group": "Pm-3m", "property": "magnetic ordering temperature, exchange couplings and magnons", "method": {"name": "r²SCAN linear response, with a classical Monte Carlo", "program": "The DFT code and UppASD 6.0.2"}, "notes": ["The spins are turned slightly, with all the electrons free to relax, and the energy is mapped on E = −Σ J e·e over pairs of unit vectors, so a positive J favours parallel spins.", "The Curie–Weiss temperature is much rougher than an ordering temperature, and can have the wrong sign where couplings compete.", "A coupling's neighbours are the number of such pairs that an atom of its first site has, on average."], "caution": "Some of these results are doubtful; see the notes after them.", "structure": {"cell": {"a": 4.258}, "sites": [["La", "1a", 0, 0, 0], ["Rh", "3c", 0, 0.5, 0.5], ["B", "1b", 0.5, 0.5, 0.5]], "relaxed_in": "r²SCAN", "starting_structure": "a measured one from the Crystallography Open Database"}, "values": {"curie_temperature_K": 115, "mean_field_temperature_K": 135, "curie_weiss_temperature_K": 135, "model_keeps_the_order": true, "magnon_bandwidth_meV": 481, "mean_spins_with_what_they_induce_μB": {"Rh": 0.19}, "chief_couplings": [{"pair": "Rh–Rh", "distance_Å": 3.01, "neighbours": 8, "J_meV": 2.68}, {"pair": "Rh–Rh", "distance_Å": 4.26, "neighbours": 2, "J_meV": -0.65}, {"pair": "Rh–Rh", "distance_Å": 4.26, "neighbours": 4, "J_meV": 0.06}, {"pair": "Rh–Rh", "distance_Å": 5.22, "neighbours": 16, "J_meV": 0.36}, {"pair": "Rh–Rh", "distance_Å": 6.02, "neighbours": 8, "J_meV": 0.85}, {"pair": "Rh–Rh", "distance_Å": 6.02, "neighbours": 4, "J_meV": 0.63}, {"pair": "Rh–Rh", "distance_Å": 7.97, "neighbours": 32, "J_meV": 0.09}, {"pair": "Rh–Rh", "distance_Å": 9.03, "neighbours": 8, "J_meV": 0.11}, {"pair": "Rh–Rh", "distance_Å": 9.03, "neighbours": 16, "J_meV": 0.02}]}, "ground_state": {"method": "r²SCAN", "program": "dft", "energy_above_hull_meV_per_atom": 0, "magnetic_order": "ferromagnetic", "kind_of_order_is_decided_in_this_method": false}, "notes_on_the_results": {"notes": ["No d or f shell in it has a moment of over 0.25 μB, so the model takes the atoms with the largest moments for its spins. Such moments needn't act as rigid spins, so its temperatures may be far off.", "In this calculation it is a metal.", "All of one atom's couplings add up to: Rh +34.9 meV. The model fades them out between 12 and 24 Å, and each sum is of the faded ones, though the chief couplings are given whole.", "In the model this order is stable against every small turn, so no spiral, canting or other order lies lower.", "Moments this small change their size as they turn, which the model leaves out, so the temperatures may be wrong by a factor of two or more.", "The magnons are from linear spin-wave theory without anisotropy, and the stiffness D of ħω = Dq² is 693 meV Å². That is an exchange stiffness A of 2.1 pJ/m. But the long waves depend too much on distant couplings for that to be given as a value. The higher magnons would be broadened by the electrons' spin flips. The model holds these small moments at a fixed size, so its magnons may be far off.", "The response is on a k-mesh of 1,024 points, with a smearing of 0.1 eV.", "A metal's distant couplings converge slowly. In our test on 142 metals of up to 16 atoms, by the force theorem, a k-mesh 1.5 times as fine, with the couplings faded out by 36 Å, changed the mean-field temperature by a median 1%. It changed those stiffnesses and magnon speeds that we would give as values by a median 3%, and one in ten by over 14%, and it reversed the order's stability against small turns in 9 of the metals.", "The remaining notes are on the crystal's structure and ground state.", "The magnetic order is undecided, since the lowest states are too close to rank with confidence. DFT often gives a metal weak moments that the real one lacks, so this one's may not be real."]}, "run_times": {"this_property": ["r²SCAN single point (5 atoms, 256 k-points, spin-polarised, light settings): 3 s on 4 vCPUs (AMD EPYC).", "r²SCAN single point with exchange couplings (5 atoms, 1,024 k-points, spin-polarised): 5.1 min on 4 vCPUs (Intel Xeon).", "UppASD, classical Heisenberg Monte Carlo temperature scan with the model's ground state and spin waves (3 spins and 3,411 couplings per cell, supercells of some thousands of spins): 5.8 min on 4 vCPUs (AMD EPYC).", "Together these used 44 vCPU-minutes."]}}